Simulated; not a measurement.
{"guest": "H", "face": "Pd(111)", "about": "H in place of Pd, from the face inwards. That bears on whether it gathers at the face of a growing film of Pd, or is buried in it.", "method": "Plane-wave PAW DFT in VASP 6.6.1, with its usual datasets at 450 eV. rev-vdW-DF2 made the structures, from the proposals of the learned potential PET-MAD. RPBE, BEEF-vdW and r²SCAN+rVV10 are single points on those, with all lengths scaled to each one's own lattice. The face is an ideal one, in a small cell with no other defect, and energies are electronic unless they say otherwise. The slab is Pd54, 11.3 Å thick with its lowest 18 atoms held, in a cell of 0.60 nm² by 24.8 Å. Its k-mesh is 3×3 for structures and 4×4 shifted for energies, which are extrapolated from a Gaussian smearing of 0.2 eV, and have a dipole correction. The slab's runs have no spin, and each state was tested for a magnet from one start in rev-vdW-DF2. Against rev-vdW-DF2's, lengths are +1.8% in RPBE, +1.8% in BEEF-vdW, -0.3% in r²SCAN+rVV10. The guest is counted from ½ H2, in the gas, and the atom that it replaces from solid Pd.", "search": "One Pd atom was replaced in each of 3 of its planes. At each site, PET-MAD relaxed 32 starts up to 1.5 Å off the site, and DFT the lowest one or two that stayed within 2.4 Å of it and left the other atoms on theirs. Any structure in which whole planes of the film had slid was set aside, even if lower, since these values are for the unfaulted film. The guest may be lower between the atoms, on top of the face, or where a neighbour has filled the site, none of which is sought here, and nor is any barrier.", "known_errors": ["Our check against measurements, mostly quoted ones, had only lone atoms in pure metals, with no halogen and only two on a lattice site. It added the interstitials' zero-point energies. For the deepest H's energy against the enthalpy of solution in the bulk, in 14 cases (H), rev-vdW-DF2 was off by a mean 0.11 eV (24% of their mean size), and by 21% in the changes between them, which met our mark. The first figure is 42% in RPBE, 52% in BEEF-vdW and 23% in r²SCAN+rVV10. For the face's state against the deepest, beside the enthalpy of segregation, in 15 cases (C, S, Si and H), rev-vdW-DF2 was off by a mean 0.29 eV (23% of their mean size), and by 56% in the changes between them, which missed our mark. The first figure is 25% in RPBE, 25% in BEEF-vdW and 30% in r²SCAN+rVV10. Those on a lattice site were off by 0.70 eV (50%) and 0.75 eV (79%), against measurements that we had marked beforehand as weak.", "In random samples, the differences between a case's states and tops moved by a mean 0.01 eV (1% of their mean size) and at most 0.10 eV, in 174 cases, with two more k-points each way in rev-vdW-DF2. Lone atoms' formation energies then moved by a mean 0.01 eV (1% of their mean size) and at most 0.14 eV, in 171 cases. The Bader charges' grid wasn't tested.", "Our DFT code, a second code with its own datasets, differed on the energies between states and tops by a mean 0.02 eV (1% of their mean size) and at most 0.14 eV, in 122 cases, and in r²SCAN+rVV10 by a mean 0.02 eV (1% of their mean size) and at most 0.15 eV, in 122 cases. It didn't repeat the formation energies.", "On lattice sites, a larger slab moved those differences in rev-vdW-DF2 by a mean 0.11 eV (13% of their mean size) and at most 0.53 eV, in 18 cases, and the formation energies by a mean 0.09 eV (5% of their mean size) and at most 0.59 eV, in 20 cases.", "Between the atoms, a larger slab moved those differences in rev-vdW-DF2 by a mean 0.08 eV (4% of their mean size) and at most 0.37 eV, in 9 cases, and the formation energies by a mean 0.05 eV (4% of their mean size) and at most 0.20 eV, in 9 cases.", "With three times the starts, on the same potential, 1 of 119 states and 1 of 15 tops were new or over 0.05 eV lower."], "sites": [{"site_under_the_outermost_atoms_Å": 0.0, "the_guest_lies": "at the side of the vacancy, whose own cost these energies include", "formation_energy_eV": {"rev-vdW-DF2": 0.51, "RPBE": 0.5, "BEEF-vdW": 0.56, "r²SCAN+rVV10": 0.44, "range": "0.12 eV, 24% of their mean size", "signs": "agree"}, "energy_over_that_at_4.5_Å_eV": {"rev-vdW-DF2": -0.49, "RPBE": -0.38, "BEEF-vdW": -0.49, "r²SCAN+rVV10": -0.46, "range": "0.11 eV, 24% of their mean size", "signs": "agree"}, "in_rev-vdW-DF2": {"move_off_the_site_Å": 1.66, "height_over_the_clean_face's_outermost_atoms_Å": 0.58, "nearest_neighbours_Å": {"Pd": [1.71, 1.72]}, "bader_charge_e": -0.05, "largest_move_of_a_film_atom_Å": 0.06, "it_and_its_neighbours_Å": "H 0.00 0.00 0.58; Pd 0.01 -1.61 0.00; Pd 1.40 0.80 0.00"}}, {"site_under_the_outermost_atoms_Å": 2.3, "the_guest_lies": "at the side of the vacancy, whose own cost these energies include", "formation_energy_eV": {"rev-vdW-DF2": 0.85, "RPBE": 0.74, "BEEF-vdW": 0.91, "r²SCAN+rVV10": 0.75, "range": "0.17 eV, 21% of their mean size", "signs": "agree"}, "energy_over_that_at_4.5_Å_eV": {"rev-vdW-DF2": -0.15, "RPBE": -0.14, "BEEF-vdW": -0.13, "r²SCAN+rVV10": -0.16, "range": "0.03 eV, 21% of their mean size", "signs": "agree"}, "in_rev-vdW-DF2": {"move_off_the_site_Å": 1.43, "height_over_the_clean_face's_outermost_atoms_Å": -0.83, "nearest_neighbours_Å": {"Pd": [1.78, 1.78, 1.78]}, "bader_charge_e": 0.0, "largest_move_of_a_film_atom_Å": 0.07, "it_and_its_neighbours_Å": "H 0.00 0.00 -0.83; Pd 1.39 -0.81 -0.07; Pd 0.00 1.61 -0.07; Pd -1.40 -0.81 -0.07"}}, {"site_under_the_outermost_atoms_Å": 4.5, "the_guest_lies": "at the side of the vacancy, whose own cost these energies include", "formation_energy_eV": {"rev-vdW-DF2": 1.0, "RPBE": 0.88, "BEEF-vdW": 1.04, "r²SCAN+rVV10": 0.9, "range": "0.16 eV, 17% of their mean size", "signs": "agree"}, "in_rev-vdW-DF2": {"move_off_the_site_Å": 1.36, "height_over_the_clean_face's_outermost_atoms_Å": -3.15, "nearest_neighbours_Å": {"Pd": [1.79, 1.79, 1.8]}, "bader_charge_e": 0.0, "largest_move_of_a_film_atom_Å": 0.08, "it_and_its_neighbours_Å": "H 0.00 0.00 -3.15; Pd 1.38 -0.80 -2.34; Pd 0.00 1.60 -2.34; Pd -1.39 -0.80 -2.34"}}], "run_times": ["rev-vdW-DF2 single points on a crystal at several volumes in VASP (1 atoms): 374 s on 16 vCPUs (AMD EPYC).", "RPBE single points on a crystal at several volumes in VASP (1 atoms): 25 s on 16 vCPUs (AMD EPYC).", "BEEF-vdW single points on a crystal at several volumes in VASP (1 atoms): 225 s on 16 vCPUs (Intel Xeon).", "r²SCAN+rVV10 single points on a crystal at several volumes in VASP (1 atoms): 84 s on 16 vCPUs (AMD EPYC).", "a search with the learned potential PET-MAD, 4 runs (54 atoms): 36 to 56 s each on 16 vCPUs (AMD EPYC, Intel Xeon).", "rev-vdW-DF2 relaxation of a slab in VASP, with the learned potential PET-MAD choosing the steps, 8 runs (54 atoms): 594 to 926 s each on 16 vCPUs (AMD EPYC, Intel Xeon).", "rev-vdW-DF2 single point on a slab in VASP, with Bader's charges by critic2, 7 runs (54 atoms): 520 to 1,016 s each on 16 vCPUs (AMD EPYC, Intel Xeon).", "RPBE, BEEF-vdW and r²SCAN+rVV10 single points on a slab in VASP, 4 runs (54 atoms): 1,892 to 3,179 s each on 16 vCPUs (AMD EPYC, Intel Xeon).", "rev-vdW-DF2 test for spin in VASP, 4 runs (54 atoms): 1,260 to 1,874 s each on 16 vCPUs (AMD EPYC, Intel Xeon).", "rev-vdW-DF2 relaxation of a molecule, and its single points in four functionals, in VASP (2 atoms): 132 s on 16 vCPUs (AMD EPYC)."]}